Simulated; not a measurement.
{"formula": "CdSc2Se4", "space_group": "Fd-3m", "property": "band gap under pressure", "method": {"name": "r²SCAN+rVV10, from cells of slightly less and more volume with the shape and atoms relaxed, at 0 K", "program": "dft", "known_error": "In our tests of r²SCAN on nine mostly stiff crystals without moments, the gap's dE/d ln V was on average 1.0 eV from the measured one and its dE/dP 7 meV per GPa, though a soft crystal's error per GPa can be many times that."}, "caution": "The crystal's structure or ground state is in some doubt; see the notes after the results.", "structure": {"origin_choice": 2, "cell": {"a": 11.229}, "sites": [["Cd", "8a", 0.125, 0.125, 0.125], ["Sc", "16d", 0.5, 0.5, 0.5], ["Se", "32e", 0.2596, 0.2596, 0.2596]], "relaxed_in": "r²SCAN+rVV10", "starting_structure": "a calculated one from the Materials Project"}, "values": {"gap_slope_with_pressure_meV_per_GPa": -18.5, "gap_slope_with_log_volume_eV": 1.23, "least_direct_gap_slope_with_log_volume_eV": 1.23, "hydrostatic_bulk_modulus_GPa": 66.9}, "ground_state": {"method": "r²SCAN+rVV10", "program": "dft", "energy_above_hull_meV_per_atom": 0, "band_gap_eV": 0.86, "magnetic_order": "none"}, "notes_on_the_results": {"notes": ["With 2% less and more volume (steps of 0.02 in ln V), and the shape and atoms relaxed, the pressure changes by +1.40 and −1.28 GPa, which is a bulk modulus of 66.9 GPa.", "The r²SCAN+rVV10 gap changes by −27 meV when squeezed and by +23 meV when stretched, so dE/d ln V is 1.23 eV and dE/dP is −18.5 meV per GPa.", "The gap stays direct, so the least direct gap has nearly the same slope.", "The remaining notes are on the crystal's structure and ground state.", "At its size, the gap in r²SCAN+rVV10 is typically 20 to 40% too narrow, by our tests, and can be under half the real one."]}, "run_times": {"this_property": ["r²SCAN+rVV10 relaxation in a fixed cell, 3 runs (14 atoms, 5×5×5 k-mesh): from 8 s (2 steps) to 10 s (3 steps) on 16 vCPUs (AMD EPYC), summing to 27 s.", "r²SCAN+rVV10 single point with band energies, 3 runs (14 atoms, 4×4×4 k-mesh, bands at 8 k-points): 10 to 14 s each on 4 vCPUs (AMD EPYC), summing to 37 s.", "Together these used 9.7 vCPU-minutes."]}}